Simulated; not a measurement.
{"material": "5 layers of WSe₂, stacked as AbA BcB CaC BcB CaC", "series": ["5 layers of WSe₂: the stacking changes"], "method": "Plane-wave PAW DFT in VASP, with static nuclei and a dipole correction, for a free-standing stack. It's relaxed in r²SCAN+rVV10 at 380 eV and 12×12 k-points, and again in each of rev-vdW-DF2, optB86b-vdW and LDA, on that method's own lattice. The lattice is the lone layer's. HSE06-D3(BJ) gives single points on the r²SCAN+rVV10 structures, at 350 eV and 6×6 k-points. Levels are generalised Kohn–Sham ones, on the mesh and the lines of symmetry, or for HSE06 on its mesh and at the main method's edges and valleys. Spin–orbit coupling is left out unless it's named, and starts with spin were tried in r²SCAN+rVV10. Each layer's type of structure is assumed, and it may never have been made in that form. The stacking is chosen, and keeps its threefold symmetry. It needn't be the lowest. The FFT grids are set by hand, so that compared runs share them, and VASP warns wherever one is under its accurate size.", "definitions": "A stacking's letters are its planes' sites from the bottom, with capitals for the anions and a space between layers. Two layers are parallel if the sites run the same way from the first plane of each to its second. The binding energy is against the layers alone on the same lattice, per area of one interface, and a spacing is between the facing planes of atoms. The potential's step is the electrostatic potential in the vacuum above less that below, and so is positive where the dipole points up. An electron's vacuum level is that much higher below than above. The polarisation is the dipole per area, which is ε₀ times the step. The moved electrons are those that cross the middle of a gap as the layers are put together.", "known_errors": ["Against measurements, r²SCAN+rVV10's mean absolute error, as a share of their mean, is 16% for the steps of BN's and four dichalcogenides' parallel stacks of 2 to 6 layers (chiefly Wang et al., arXiv:2108.07659, and Cao et al., arXiv:2407.20303; 14 values, mostly too low; 18% in changes between like cases, with 13 of 16 the right way; mark met); 0.3% for hexagonal layers' lattice constants, against their bulk crystals' (11 values, mostly too high; 2.2% in changes between like cases, with 53 of 53 the right way; mark met); 1.6% for the distances between layers' middles, against their bulk crystals' (13 values, mostly too high; 3.4% in changes between like cases, with 67 of 67 the right way; mark met). The marks are our own, and were set beforehand.", "r²SCAN+rVV10's steps are 10% off measured ones in bilayers and 20% in thicker stacks, for BN and dichalcogenides. It puts MoS₂'s above those of WS₂, MoSe₂ and WSe₂, where the one study of all four puts it lowest.", "The LDA has no long-range dispersion. Its binding energies in an early sample of bilayers differ from r²SCAN+rVV10's by 34% (144 cases, mostly below, and 50% at worst).", "Band edges and gaps weren't checked against measurements. These methods' gaps, HSE06's included, are usually under a free layer's quasiparticle gap."], "layers": [{"layer": "WSe₂", "structure": "trigonal prismatic (H)", "r²SCAN+rVV10": {"own_lattice_constant_A": 3.303, "strain_percent": 0.0, "size_of_its_own_step_V": 0.0}}], "each_layer_against_the_one_below": ["parallel", "parallel", "parallel", "parallel"], "lattice_constant_A": {"r²SCAN+rVV10": 3.303, "rev-vdW-DF2": 3.299, "optB86b-vdW": 3.297, "LDA": 3.252}, "binding_energy_meV_per_A2": {"r²SCAN+rVV10": 21.88, "LDA": 12.44}, "spacings_from_the_bottom_A": {"r²SCAN+rVV10": [3.276, 3.269, 3.27, 3.278], "rev-vdW-DF2": [3.184, 3.184, 3.186, 3.186], "optB86b-vdW": [3.196, 3.196, 3.198, 3.199], "LDA": [3.078, 3.085, 3.088, 3.081]}, "potential's_step_mV": {"r²SCAN+rVV10": -96.6, "rev-vdW-DF2": -106.7, "optB86b-vdW": -101.7, "LDA": -133.4, "HSE06-D3(BJ)": -91.0}, "methods_agree_on_its_sign": "yes", "polarisation_pC_per_m": {"r²SCAN+rVV10": -0.855, "rev-vdW-DF2": -0.945, "optB86b-vdW": -0.9, "LDA": -1.181, "HSE06-D3(BJ)": -0.806}, "rise_of_the_mean_potential_at_the_atoms_from_each_layer_to_the_next_mV": {"r²SCAN+rVV10": [-40.3, -47.4, 46.2, -53.7], "rev-vdW-DF2": [-42.7, -51.4, 50.0, -60.7], "rev-vdW-DF2 with spin–orbit coupling": [-42.4, -50.8, 49.0, -59.6], "optB86b-vdW": [-41.1, -49.1, 47.5, -57.2], "LDA": [-52.3, -63.2, 60.9, -76.1], "HSE06": [-37.3, -44.8, 43.7, -51.3]}, "electrons_moved_up_across_each_gap_1e12_per_cm2": {"r²SCAN+rVV10": [1.35, 1.46, -1.48, 1.52]}, "gap_eV": {"r²SCAN+rVV10": 1.248, "rev-vdW-DF2": 1.057, "rev-vdW-DF2 with spin–orbit coupling": 0.904, "optB86b-vdW": 1.083, "LDA": 0.975, "HSE06": 1.64}, "valence_and_conduction_edges_against_the_vacuum_above_eV": {"r²SCAN+rVV10": [-5.091, -3.843], "rev-vdW-DF2": [-5.116, -4.059], "rev-vdW-DF2 with spin–orbit coupling": [-5.062, -4.158], "optB86b-vdW": [-5.078, -3.995], "LDA": [-5.102, -4.127], "HSE06": [-5.264, -3.624]}, "their_places": {"r²SCAN+rVV10": ["Γ, with 3%, 22%, 42%, 27% and 6% on the layers from the bottom", "0.56 of the way from Γ to K, with 16%, 29%, 26%, 22% and 6% on the layers from the bottom"], "rev-vdW-DF2 with spin–orbit coupling": ["Γ, with 3%, 22%, 42%, 27% and 6% on the layers from the bottom", "0.56 of the way from Γ to K, with 18%, 29%, 24%, 22% and 7% on the layers from the bottom"], "HSE06": ["Γ, with 3%, 22%, 41%, 27% and 6% on the layers from the bottom", "0.56 of the way from Γ to K, with 15%, 29%, 27%, 23% and 7% on the layers from the bottom"]}, "r²SCAN+rVV10_structure": {"cell_A": [[2.8606, -1.6516, 0.0], [2.8606, 1.6516, 0.0], [0.0, 0.0, 44.0]], "fractional_positions": {"Se": "0.0000 0.0000 0.1618; 0.0000 0.0000 0.2375; 0.3333 0.3333 0.3120; 0.3333 0.3333 0.3878; 0.6667 0.6667 0.4621; 0.6667 0.6667 0.5379; 0.3333 0.3333 0.6122; 0.3333 0.3333 0.6880; 0.6667 0.6667 0.7625; 0.6667 0.6667 0.8383", "W": "0.3333 0.3333 0.1996; 0.6667 0.6667 0.3499; 0.0000 0.0000 0.5000; 0.6667 0.6667 0.6501; 0.0000 0.0000 0.8004"}}, "run_times": ["r²SCAN+rVV10 relaxation in VASP, 3 runs (3 atoms): 64 to 112 s each on 8 vCPUs (AMD EPYC).", "r²SCAN+rVV10 relaxation in VASP (15 atoms): 798 s on 16 vCPUs (Intel Xeon).", "r²SCAN+rVV10 single point and bands in VASP (15 atoms): 461 s on 32 vCPUs (Intel Xeon).", "rev-vdW-DF2 relaxation in VASP, 2 runs (3 atoms): 71 to 74 s each on 8 vCPUs (AMD EPYC).", "rev-vdW-DF2 relaxation in VASP (15 atoms): 433 s on 16 vCPUs (AMD EPYC).", "rev-vdW-DF2 single point and bands in VASP (15 atoms): 311 s on 16 vCPUs (AMD EPYC).", "rev-vdW-DF2 single point and bands with spin–orbit coupling in VASP (15 atoms): 1,504 s on 32 vCPUs (Intel Xeon).", "optB86b-vdW relaxation in VASP, 2 runs (3 atoms): 71 to 81 s each on 8 vCPUs (AMD EPYC, Intel Xeon).", "optB86b-vdW relaxation in VASP (15 atoms): 691 s on 16 vCPUs (Intel Xeon).", "optB86b-vdW single point and bands in VASP (15 atoms): 212 s on 16 vCPUs (Intel Xeon).", "LDA relaxation in VASP, 2 runs (3 atoms): 26 to 29 s each on 8 vCPUs (AMD EPYC).", "LDA relaxation in VASP (15 atoms): 535 s on 16 vCPUs (AMD EPYC).", "LDA single point and bands in VASP (15 atoms): 212 s on 16 vCPUs (AMD EPYC).", "r²SCAN+rVV10 single points with spin in VASP (15 atoms): 860 s on 16 vCPUs (AMD EPYC).", "r²SCAN+rVV10 single points of the layers, together and alone, in VASP (15 atoms): 473 s on 16 vCPUs (AMD EPYC).", "HSE06-D3(BJ) single point in VASP (15 atoms): 1,054 s on 32 vCPUs (AMD EPYC)."]}